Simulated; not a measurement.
{"formula": "ZrTi3Se8", "space_group": "R-3m", "property": "one free layer's structure and bands, and the energy to peel it off the crystal", "method": {"name": "r²SCAN+rVV10", "program": "dft", "known_error": "In our tests its exfoliation energies lay within the wide scatter of measurements for three crystals and 35% under the one measurement for a fourth, and of gapless layers only graphene has been compared, whose work function it put 0.3 eV too low."}, "notes": ["The layer's values leave out spin–orbit coupling.", "The shortest contact between the crystal's layers is Se–Se.", "The layer was relaxed with about 14 Å of vacuum between its images, keeping its symmetry, and wasn't tested for distortions or unstable vibrations. Its cell is converged to about 0.3% by its stress, with any steps made between relaxations in fixed cells.", "The space group and the ground state are the bulk crystal's, as are the sizes of the errors in the later notes, though their warnings about the method hold for the layer too."], "caution": "Some of these results are doubtful; see the notes after them.", "values": {"exfoliation_energy_meV_per_Å2": 18.3, "exfoliation_energy_meV_per_atom": 69, "exfoliation_energy_from_a_better_stacking_meV_per_Å2": 21.2, "layer_band_gap_eV": 0.0, "layer_work_function_eV": 5.5, "layer_magnetic_order": "none", "layer_thickness_between_outermost_nuclei_Å": 3.09, "layer_strain_when_freed_percent": 0.0, "layer_spacing_in_the_crystal_Å": 6.29, "shortest_contact_between_layers_Å": 3.78}, "structure": {"free_layer": {"layer_group_in_its_standard_setting": "p-3m1", "cell": {"a": 7.22, "b": 7.22, "gamma": 120.0}, "columns": ["element", "x", "y", "height_Å"], "atoms": [["Zr", 0.0, 0.0, 0.0], ["Ti", 0.0, 0.5, 0.0], ["Ti", 0.5, 0.0, 0.0], ["Ti", 0.5, 0.5, 0.0], ["Se", 0.1729, 0.3457, -1.544], ["Se", 0.1729, 0.8272, -1.544], ["Se", 0.6543, 0.8272, -1.544], ["Se", 0.6667, 0.3333, -1.495], ["Se", 0.3333, 0.6667, 1.495], ["Se", 0.3457, 0.1729, 1.544], ["Se", 0.8272, 0.1729, 1.544], ["Se", 0.8272, 0.6543, 1.544]], "relaxed_in": "r²SCAN+rVV10"}, "bulk_crystal": {"cell": {"a": 7.22, "c": 18.859}, "sites": [["Zr", "3a", 0, 0, 0], ["Ti", "9e", 0.5, 0, 0], ["Se", "6c", 0, 0, 0.2539], ["Se", "18h", 0.1605, 0.8395, 0.5848]], "relaxed_in": "r²SCAN+rVV10", "starting_structure": "a calculated one from the Alexandria database"}}, "ground_state": {"method": "r²SCAN+rVV10", "program": "dft", "energy_above_hull_meV_per_atom": 26, "magnetic_order": "none"}, "notes_on_the_results": {"notes": ["By an estimate from runs of rigid layers, the crystal would gain 2.9 meV/Å² by sliding its layers to another stacking.", "The layer's bands touch or nearly do, so in this method any gap is under 0.05 eV.", "The remaining notes are on the crystal's structure and ground state.", "The crystal's relaxation began in space group C2/m with 12 atoms in the primitive cell, and ended within 0.03 Å of the higher symmetry of space group R-3m.", "The ground state's bands, in r²SCAN+rVV10, touch or overlap only slightly, and that functional can close a real gap."]}, "run_times": {"this_property": ["r²SCAN+rVV10 single point, 10 runs (12 atoms): from 12 s (64 k-points, spin-polarised, cell with vacuum) to 54 s (704 k-points) on 16 vCPUs (AMD EPYC), summing to 6.5 min.", "r²SCAN+rVV10 single point, 2 runs (12 atoms, 64 k-points, cell with vacuum): 20 to 25 s each on 4 vCPUs (AMD EPYC).", "r²SCAN+rVV10 relaxation in a fixed cell, 2 runs (12 atoms, 64 k-points, cell with vacuum, 4 steps): 12 to 14 s each on 16 vCPUs (AMD EPYC).", "r²SCAN+rVV10 single point with band energies, 3 runs (12 atoms, 64 k-points, cell with vacuum): from 11 s (bands at 17 k-points) to 20 s (bands at 42 k-points) on 16 vCPUs (AMD EPYC), summing to 48 s.", "Together these used 2.1 vCPU-hours."]}}